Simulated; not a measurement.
{"material": "amorphous Sc₀.₈Sm₀.₂O₀.₉₁N₀.₃₉ on 4H-SiC", "family": "amorphous insulators on GaN and silicon carbide", "design": {"channel": "4H-SiC", "host": "Sc", "guest": "Sm", "share": 0.2, "nitrogen": 0.3}, "what": "one periodic stack of amorphous Sc₀.₈Sm₀.₂O₀.₉₁N₀.₃₉ and 4H-SiC(0001), with two interfaces", "formula": "Sc36Sm9C120H24N21O48Si120", "method": "Quenched from the melt with the learned potential PET-MAD, and partly relaxed in r²SCAN (our DFT code) with the channel's inner planes held. The barriers use this stack's line-up, HSE06 edges for the channel, and dielectric-dependent PBE0 edges for the vibrating glass. The channel is two mirrored halves, whose backs are capped with hydrogen and face each other across a gap.", "check_against_measurements": {"summary": "Barriers for holes were compared with 18 photoemission values from three groups, mostly of simple oxides on GaN. A change of insulator within one group's values was 0.63 eV off, against 1.03 eV for predicting no change, but among the metal oxides alone it was hardly better than predicting no change. Barriers for electrons failed the same check (1.6 eV off, no better than no change), and oxynitrides, the interface's own dipole and the other properties are unchecked.", "properties": {"barrier for holes": {"bar": "missed, with an error in a change of 0.63 eV, where 0.5 was allowed and predicting no change gives 1.03", "least_change_taken_as_resolved": "0.65 eV"}}, "failed": {"barrier for electrons": "an error in a change of 1.63 eV, against a bar of 0.50 and 1.60 for predicting no change"}}, "known_limit": "Against 12 measured cases on GaN and SiC, ten of this method's conduction edges were within about 0.8 eV, as often high as low. MgO's was about 3 eV too low, and that of an oxide of Al and Ti 1.5 eV too high. So a change in the barrier for electrons between insulators was no better than predicting none. Where our DFT code holds a lanthanide's 4f shell in the core, it uses pslibrary's PAW files with an added f projector. That projector was set by agreement with VASP, so a repeat in VASP isn't wholly independent.", "caveats": ["The learned potential treated Sm as Y. DFT has Sm with its 4f shell in the core, so the edges leave out any 4f levels.", "By our own rule, a cell is partly crystallised if its cations' strongest Bragg peak is over half a perfect crystal's. Glassy ones have 0.15 to 0.4 of it, and some lie between.", "The hybrid's gaps of these glasses can miss those of real films by about 2 eV either way. Silica's is 9.9 eV against a measured 8.9 (Afanas'ev and Stesmans, 2000), and MgO's barriers on GaN are 2.3 eV for holes and 0.1 for electrons, against a measured 1.2 and 2.8 (Supardan and colleagues, 2019)."], "quench_ps": 13.8, "partly_crystallised": false, "strongest_bragg_peak_of_the_cations": 0.425, "barriers_ev": {"electrons": 0.066, "holes": 0.609}, "r2scan_gap_at_one_k_point_ev": 1.629, "largest_force_left_ev_angstrom": 0.37, "structure_from_learned_potential": {"lattice_angstrom": [[9.228, 5.328, 0.0], [-9.228, 5.328, 0.0], [0.0, 0.0, 46.784]], "sites_fractional": [["Si", 0.9962, 0.4979, 0.5879], ["Si", 0.1652, 0.8294, 0.5859], ["Si", 0.002, 0.9962, 0.5863], ["Si", 0.1624, 0.3302, 0.5859], ["Si", 0.3311, 0.6639, 0.5869], ["Si", 0.3338, 0.1695, 0.5847], ["Si", 0.4979, 0.5017, 0.5845], ["Si", 0.6681, 0.8353, 0.5858], ["Si", 0.4919, 0.9941, 0.5864], ["Si", 0.6623, 0.3367, 0.5883], ["Si", 0.8335, 0.6687, 0.5859], ["Si", 0.8293, 0.1654, 0.5846], ["C", 0.1646, 0.6627, 0.5734], ["C", 0.3303, 0.9989, 0.5724], ["C", 0.1662, 0.1669, 0.5721], ["C", 0.329, 0.4987, 0.5725], ["C", 0.4968, 0.831, 0.5731], ["C", 0.4997, 0.3354, 0.5722], ["C", 0.6661, 0.6679, 0.5721], ["C", 0.8346, 0.0007, 0.5724], ["C", 0.6601, 0.1653, 0.5738], ["C", 0.8313, 0.4983, 0.5734], ["C", 0.0008, 0.831, 0.5719], ["C", 0.9969, 0.3329, 0.5728], ["Si", 0.1659, 0.6656, 0.5324], ["Si", 0.3326, 0.9997, 0.532], ["Si", 0.1665, 0.1668, 0.532], ["Si", 0.3323, 0.4999, 0.532], ["Si", 0.4991, 0.8327, 0.5323], ["Si", 0.5005, 0.3339, 0.5319], ["Si", 0.6669, 0.667, 0.5319], ["Si", 0.8338, 0.0001, 0.5321], ["Si", 0.6651, 0.1666, 0.5325], ["Si", 0.833, 0.4994, 0.5327], ["Si", 0.0003, 0.8329, 0.532], ["Si", 0.9995, 0.3336, 0.5322], ["C", 0.1667, 0.5, 0.5186], ["C", 0.3333, 0.8333, 0.5186], ["C", 0.1667, 1.0, 0.5186], ["C", 0.3333, 0.3333, 0.5186], ["C", 0.5, 0.6667, 0.5186], ["C", 0.5, 0.1667, 0.5186], ["C", 0.6667, 0.5, 0.5186], ["C", 0.8333, 0.8333, 0.5186], ["C", 0.6667, 1.0, 0.5186], ["C", 0.8333, 0.3333, 0.5186], ["C", 0.0, 0.6667, 0.5186], ["C", 0.0, 0.1667, 0.5186], ["Si", 0.1667, 0.5, 0.4781], ["Si", 0.3333, 0.8333, 0.4781], ["Si", 0.1667, 1.0, 0.4781], ["Si", 0.3333, 0.3333, 0.4781], ["Si", 0.5, 0.6667, 0.4781], ["Si", 0.5, 0.1667, 0.4781], ["Si", 0.6667, 0.5, 0.4781], ["Si", 0.8333, 0.8333, 0.4781], ["Si", 0.6667, 1.0, 0.4781], ["Si", 0.8333, 0.3333, 0.4781], ["Si", 0.0, 0.6667, 0.4781], ["Si", 0.0, 0.1667, 0.4781], ["C", 0.1667, 0.6667, 0.4646], ["C", 0.3333, 0.0, 0.4646], ["C", 0.1667, 0.1667, 0.4646], ["C", 0.3333, 0.5, 0.4646], ["C", 0.5, 0.8333, 0.4646], ["C", 0.5, 0.3333, 0.4646], ["C", 0.6667, 0.6667, 0.4646], ["C", 0.8333, 0.0, 0.4646], ["C", 0.6667, 0.1667, 0.4646], ["C", 0.8333, 0.5, 0.4646], ["C", 0.0, 0.8333, 0.4646], ["C", 0.0, 0.3333, 0.4646], ["Si", 0.1667, 0.6667, 0.4243], ["Si", 0.3333, 0.0, 0.4243], ["Si", 0.1667, 0.1667, 0.4243], ["Si", 0.3333, 0.5, 0.4243], ["Si", 0.5, 0.8333, 0.4243], ["Si", 0.5, 0.3333, 0.4243], ["Si", 0.6667, 0.6667, 0.4243], ["Si", 0.8333, 0.0, 0.4243], ["Si", 0.6667, 0.1667, 0.4243], ["Si", 0.8333, 0.5, 0.4243], ["Si", 0.0, 0.8333, 0.4243], ["Si", 0.0, 0.3333, 0.4243], ["C", 1.0, 0.5, 0.411], ["C", 0.1667, 0.8333, 0.411], ["C", 0.0, 0.0, 0.411], ["C", 0.1667, 0.3333, 0.411], ["C", 0.3333, 0.6667, 0.411], ["C", 0.3333, 0.1667, 0.411], ["C", 0.5, 0.5, 0.411], ["C", 0.6667, 0.8333, 0.411], ["C", 0.5, 1.0, 0.411], ["C", 0.6667, 0.3333, 0.411], ["C", 0.8333, 0.6667, 0.411], ["C", 0.8333, 0.1667, 0.411], ["Si", 1.0, 0.5, 0.3705], ["Si", 0.1667, 0.8333, 0.3705], ["Si", 0.0, 0.0, 0.3705], ["Si", 0.1667, 0.3333, 0.3705], ["Si", 0.3333, 0.6667, 0.3705], ["Si", 0.3333, 0.1667, 0.3705], ["Si", 0.5, 0.5, 0.3705], ["Si", 0.6667, 0.8333, 0.3705], ["Si", 0.5, 1.0, 0.3705], ["Si", 0.6667, 0.3333, 0.3705], ["Si", 0.8333, 0.6667, 0.3705], ["Si", 0.8333, 0.1667, 0.3705], ["C", 0.1667, 0.6667, 0.357], ["C", 0.3333, 0.0, 0.357], ["C", 0.1667, 0.1667, 0.357], ["C", 0.3333, 0.5, 0.357], ["C", 0.5, 0.8333, 0.357], ["C", 0.5, 0.3333, 0.357], ["C", 0.6667, 0.6667, 0.357], ["C", 0.8333, 0.0, 0.357], ["C", 0.6667, 0.1667, 0.357], ["C", 0.8333, 0.5, 0.357], ["C", 0.0, 0.8333, 0.357], ["C", 0.0, 0.3333, 0.357], ["H", 0.1667, 0.6667, 0.3341], ["H", 0.3333, 0.0, 0.3341], ["H", 0.1667, 0.1667, 0.3341], ["H", 0.3333, 0.5, 0.3341], ["H", 0.5, 0.8333, 0.3341], ["H", 0.5, 0.3333, 0.3341], ["H", 0.6667, 0.6667, 0.3341], ["H", 0.8333, 0.0, 0.3341], ["H", 0.6667, 0.1667, 0.3341], ["H", 0.8333, 0.5, 0.3341], ["H", 0.0, 0.8333, 0.3341], ["H", 0.0, 0.3333, 0.3341], ["Si", 0.0051, 0.501, 0.0003], ["Si", 0.1599, 0.8323, 0.0019], ["Si", 0.0004, 0.0013, 0.9987], ["Si", 0.1713, 0.3393, 0.9987], ["Si", 0.3307, 0.6753, 0.9973], ["Si", 0.3295, 0.1655, 0.9996], ["Si", 0.4991, 0.5049, 0.9966], ["Si", 0.666, 0.8366, 0.0077], ["Si", 0.4987, 0.0048, 0.9988], ["Si", 0.6667, 0.3347, 0.0004], ["Si", 0.8352, 0.671, 0.0004], ["Si", 0.8353, 0.1717, 0.9985], ["C", 0.1658, 0.6682, 0.0142], ["C", 0.3323, 0.0003, 0.0134], ["C", 0.1656, 0.1689, 0.0127], ["C", 0.3359, 0.5076, 0.012], ["C", 0.4997, 0.8387, 0.0129], ["C", 0.4994, 0.3366, 0.0122], ["C", 0.6659, 0.6681, 0.013], ["C", 0.8342, 0.0042, 0.0128], ["C", 0.6669, 0.1681, 0.0126], ["C", 0.8347, 0.5019, 0.0129], ["C", 0.9964, 0.8361, 0.0145], ["C", 0.0014, 0.3331, 0.0133], ["Si", 0.1665, 0.6662, 0.0539], ["Si", 0.3335, 0.0005, 0.0537], ["Si", 0.1667, 0.1672, 0.0533], ["Si", 0.3336, 0.5011, 0.0528], ["Si", 0.4989, 0.834, 0.0543], ["Si", 0.4993, 0.334, 0.0531], ["Si", 0.6661, 0.6658, 0.0543], ["Si", 0.8344, 0.0017, 0.0543], ["Si", 0.6666, 0.1671, 0.0535], ["Si", 0.834, 0.5003, 0.0536], ["Si", 0.9995, 0.8339, 0.0542], ["Si", 0.0005, 0.3334, 0.0536], ["C", 0.1667, 0.5, 0.0672], ["C", 0.3333, 0.8333, 0.0672], ["C", 0.1667, 1.0, 0.0672], ["C", 0.3333, 0.3333, 0.0672], ["C", 0.5, 0.6667, 0.0672], ["C", 0.5, 0.1667, 0.0672], ["C", 0.6667, 0.5, 0.0672], ["C", 0.8333, 0.8333, 0.0672], ["C", 0.6667, 1.0, 0.0672], ["C", 0.8333, 0.3333, 0.0672], ["C", 0.0, 0.6667, 0.0672], ["C", 0.0, 0.1667, 0.0672], ["Si", 0.1667, 0.5, 0.1076], ["Si", 0.3333, 0.8333, 0.1076], ["Si", 0.1667, 1.0, 0.1076], ["Si", 0.3333, 0.3333, 0.1076], ["Si", 0.5, 0.6667, 0.1076], ["Si", 0.5, 0.1667, 0.1076], ["Si", 0.6667, 0.5, 0.1076], ["Si", 0.8333, 0.8333, 0.1076], ["Si", 0.6667, 1.0, 0.1076], ["Si", 0.8333, 0.3333, 0.1076], ["Si", 0.0, 0.6667, 0.1076], ["Si", 0.0, 0.1667, 0.1076], ["C", 0.1667, 0.6667, 0.1211], ["C", 0.3333, 0.0, 0.1211], ["C", 0.1667, 0.1667, 0.1211], ["C", 0.3333, 0.5, 0.1211], ["C", 0.5, 0.8333, 0.1211], ["C", 0.5, 0.3333, 0.1211], ["C", 0.6667, 0.6667, 0.1211], ["C", 0.8333, 0.0, 0.1211], ["C", 0.6667, 0.1667, 0.1211], ["C", 0.8333, 0.5, 0.1211], ["C", 0.0, 0.8333, 0.1211], ["C", 0.0, 0.3333, 0.1211], ["Si", 0.1667, 0.6667, 0.1615], ["Si", 0.3333, 0.0, 0.1615], ["Si", 0.1667, 0.1667, 0.1615], ["Si", 0.3333, 0.5, 0.1615], ["Si", 0.5, 0.8333, 0.1615], ["Si", 0.5, 0.3333, 0.1615], ["Si", 0.6667, 0.6667, 0.1615], ["Si", 0.8333, 0.0, 0.1615], ["Si", 0.6667, 0.1667, 0.1615], ["Si", 0.8333, 0.5, 0.1615], ["Si", 0.0, 0.8333, 0.1615], ["Si", 0.0, 0.3333, 0.1615], ["C", 1.0, 0.5, 0.1748], ["C", 0.1667, 0.8333, 0.1748], ["C", 0.0, 0.0, 0.1748], ["C", 0.1667, 0.3333, 0.1748], ["C", 0.3333, 0.6667, 0.1748], ["C", 0.3333, 0.1667, 0.1748], ["C", 0.5, 0.5, 0.1748], ["C", 0.6667, 0.8333, 0.1748], ["C", 0.5, 1.0, 0.1748], ["C", 0.6667, 0.3333, 0.1748], ["C", 0.8333, 0.6667, 0.1748], ["C", 0.8333, 0.1667, 0.1748], ["Si", 1.0, 0.5, 0.2153], ["Si", 0.1667, 0.8333, 0.2153], ["Si", 0.0, 0.0, 0.2153], ["Si", 0.1667, 0.3333, 0.2153], ["Si", 0.3333, 0.6667, 0.2153], ["Si", 0.3333, 0.1667, 0.2153], ["Si", 0.5, 0.5, 0.2153], ["Si", 0.6667, 0.8333, 0.2153], ["Si", 0.5, 1.0, 0.2153], ["Si", 0.6667, 0.3333, 0.2153], ["Si", 0.8333, 0.6667, 0.2153], ["Si", 0.8333, 0.1667, 0.2153], ["C", 0.1667, 0.6667, 0.2288], ["C", 0.3333, 0.0, 0.2288], ["C", 0.1667, 0.1667, 0.2288], ["C", 0.3333, 0.5, 0.2288], ["C", 0.5, 0.8333, 0.2288], ["C", 0.5, 0.3333, 0.2288], ["C", 0.6667, 0.6667, 0.2288], ["C", 0.8333, 0.0, 0.2288], ["C", 0.6667, 0.1667, 0.2288], ["C", 0.8333, 0.5, 0.2288], ["C", 0.0, 0.8333, 0.2288], ["C", 0.0, 0.3333, 0.2288], ["H", 0.1667, 0.6667, 0.2516], ["H", 0.3333, 0.0, 0.2516], ["H", 0.1667, 0.1667, 0.2516], ["H", 0.3333, 0.5, 0.2516], ["H", 0.5, 0.8333, 0.2516], ["H", 0.5, 0.3333, 0.2516], ["H", 0.6667, 0.6667, 0.2516], ["H", 0.8333, 0.0, 0.2516], ["H", 0.6667, 0.1667, 0.2516], ["H", 0.8333, 0.5, 0.2516], ["H", 0.0, 0.8333, 0.2516], ["H", 0.0, 0.3333, 0.2516], ["O", 0.7122, 0.454, 0.7454], ["Sc", 0.7989, 0.3619, 0.7723], ["Sc", 0.6489, 0.1568, 0.6398], ["O", 0.0076, 0.1756, 0.9091], ["Sc", 0.9937, 0.4622, 0.7052], ["Sm", 0.0282, 0.9555, 0.6977], ["O", 0.6689, 0.3311, 0.9642], ["O", 0.4952, 0.7916, 0.675], ["O", 0.0318, 0.323, 0.6786], ["O", 0.6935, 0.145, 0.8807], ["Sm", 0.1201, 0.2945, 0.8083], ["O", 0.6445, 0.5819, 0.6676], ["O", 0.801, 0.4757, 0.8518], ["N", 0.1818, 0.9199, 0.9062], ["N", 0.019, 0.9934, 0.622], ["N", 0.0595, 0.1195, 0.7279], ["Sc", 0.6863, 0.8273, 0.8758], ["N", 0.8059, 0.0212, 0.8467], ["Sc", 0.3477, 0.0696, 0.8829], ["O", 0.0227, 0.4098, 0.7882], ["Sc", 0.6482, 0.529, 0.7079], ["O", 0.2262, 0.912, 0.6786], ["O", 0.6132, 0.8705, 0.7992], ["Sc", 0.0308, 0.0005, 0.9234], ["Sc", 0.6718, 0.2817, 0.7095], ["Sm", 0.5929, 0.0102, 0.8349], ["N", 0.3759, 0.0562, 0.8381], ["Sc", 0.1987, 0.5693, 0.762], ["Sc", 0.5521, 0.6792, 0.6457], ["O", 0.4881, 0.505, 0.6193], ["N", 0.9708, 0.0873, 0.7862], ["Sc", 0.9105, 0.1948, 0.8728], ["O", 0.0487, 0.6025, 0.7397], ["O", 0.3299, 0.6608, 0.6234], ["Sc", 0.8268, 0.9113, 0.8121], ["O", 0.6396, 0.2286, 0.7984], ["Sc", 0.2888, 0.8666, 0.9423], ["O", 0.512, 0.444, 0.8211], ["Sc", 0.8506, 0.5062, 0.9444], ["O", 0.1782, 0.1499, 0.6712], ["Sc", 0.5223, 0.6674, 0.8208], ["N", 0.7496, 0.7298, 0.8455], ["O", 0.1394, 0.8286, 0.9677], ["Sm", 0.9188, 0.7149, 0.8783], ["Sc", 0.2023, 0.8662, 0.823], ["N", 0.1091, 0.688, 0.8474], ["Sc", 0.2051, 0.7864, 0.7168], ["O", 0.4807, 0.9852, 0.6223], ["Sc", 0.5524, 0.7846, 0.7591], ["Sm", 0.4419, 0.3475, 0.6539], ["O", 0.495, 0.0096, 0.9633], ["Sc", 0.3953, 0.436, 0.7598], ["O", 0.7347, 0.7089, 0.7863], ["O", 0.8194, 0.1652, 0.6202], ["O", 0.073, 0.8731, 0.7935], ["O", 0.8556, 0.3508, 0.9167], ["Sc", 0.725, 0.5647, 0.8208], ["O", 0.9895, 0.9957, 0.9646], ["N", 0.3351, 0.7111, 0.9621], ["O", 0.8357, 0.2773, 0.7346], ["Sc", 0.0349, 0.3419, 0.9353], ["Sc", 0.371, 0.5772, 0.9384], ["O", 0.8292, 0.6653, 0.9656], ["Sc", 0.7072, 0.3585, 0.887], ["O", 0.0773, 0.8677, 0.7346], ["N", 0.3035, 0.2395, 0.7812], ["O", 0.8375, 0.962, 0.6798], ["O", 0.838, 0.6719, 0.6203], ["Sc", 0.367, 0.6232, 0.7055], ["N", 0.2358, 0.4446, 0.7345], ["Sc", 0.7039, 0.6829, 0.9312], ["O", 0.1504, 0.3282, 0.6211], ["Sc", 0.1268, 0.054, 0.7659], ["O", 0.5432, 0.6175, 0.7311], ["N", 0.51, 0.2166, 0.9085], ["N", 0.4711, 0.7632, 0.8518], ["O", 0.0085, 0.4932, 0.9654], ["Sc", 0.179, 0.2939, 0.7017], ["Sc", 0.4542, 0.2361, 0.8094], ["Sm", 0.9662, 0.1294, 0.6466], ["O", 0.1843, 0.8308, 0.6212], ["O", 0.3371, 0.4712, 0.6728], ["Sc", 0.8225, 0.5209, 0.6455], ["O", 0.3285, 0.1608, 0.9649], ["Sc", 0.1884, 0.006, 0.6409], ["O", 0.1813, 0.3546, 0.9639], ["Sm", 0.2428, 0.6022, 0.8698], ["O", 0.7073, 0.9505, 0.7369], ["N", 0.3619, 0.7621, 0.7395], ["Sm", 0.9107, 0.6964, 0.7632], ["Sc", 0.166, 0.4841, 0.6492], ["O", 0.64, 0.1174, 0.6821], ["O", 0.6678, 0.8379, 0.6204], ["N", 0.5099, 0.5138, 0.96], ["Sc", 0.8982, 0.1274, 0.7487], ["O", 0.5412, 0.6997, 0.9117], ["N", 0.6547, 0.339, 0.6259], ["Sc", 0.3125, 0.8091, 0.6531], ["O", 0.1958, 0.5071, 0.9122], ["O", 0.3432, 0.1754, 0.62], ["Sc", 0.9745, 0.4906, 0.8294], ["O", 0.5047, 0.3247, 0.6999], ["Sm", 0.668, 0.1392, 0.9311], ["Sc", 0.6649, 0.9521, 0.6955], ["O", 0.9968, 0.4984, 0.6236], ["N", 0.8162, 0.4619, 0.689], ["O", 0.8757, 0.5436, 0.7963], ["N", 0.1885, 0.6348, 0.683], ["O", 0.3704, 0.5718, 0.7868], ["N", 0.7591, 0.546, 0.9101], ["Sc", 0.4867, 0.3177, 0.9437], ["N", 0.0684, 0.3794, 0.8489], ["O", 0.8372, 0.1751, 0.9635], ["N", 0.8495, 0.8478, 0.9047]]}, "structure_after_r2scan": {"lattice_angstrom": [[9.228, 5.328, 0.0], [-9.228, 5.328, 0.0], [0.0, 0.0, 46.784]], "sites_fractional": [["Si", 0.9979, 0.4974, 0.5875], ["Si", 0.1654, 0.8263, 0.5853], ["Si", 0.0047, 0.9944, 0.5854], ["Si", 0.1624, 0.3265, 0.5855], ["Si", 0.3281, 0.6596, 0.5864], ["Si", 0.3342, 0.1675, 0.5842], ["Si", 0.5004, 0.5052, 0.5858], ["Si", 0.6706, 0.8396, 0.5851], ["Si", 0.4918, 0.9919, 0.5861], ["Si", 0.663, 0.334, 0.5881], ["Si", 0.8312, 0.6678, 0.5865], ["Si", 0.8315, 0.1669, 0.584], ["C", 0.1643, 0.6612, 0.5724], ["C", 0.3305, 0.9973, 0.5722], ["C", 0.1673, 0.165, 0.5715], ["C", 0.33, 0.4961, 0.5728], ["C", 0.4964, 0.829, 0.5731], ["C", 0.5006, 0.3366, 0.5728], ["C", 0.6669, 0.6698, 0.5722], ["C", 0.8377, 0.0027, 0.5719], ["C", 0.6604, 0.1635, 0.5734], ["C", 0.8315, 0.4987, 0.5739], ["C", 0.9993, 0.8269, 0.5718], ["C", 0.9986, 0.3332, 0.5724], ["Si", 0.1657, 0.6652, 0.5321], ["Si", 0.3327, 0.9992, 0.5319], ["Si", 0.1666, 0.1665, 0.5317], ["Si", 0.3326, 0.4992, 0.5322], ["Si", 0.4989, 0.8322, 0.5323], ["Si", 0.5006, 0.3344, 0.5322], ["Si", 0.6669, 0.6673, 0.5321], ["Si", 0.8347, 0.0006, 0.5318], ["Si", 0.6649, 0.1662, 0.5324], ["Si", 0.8331, 0.4997, 0.5328], ["Si", 0.9997, 0.8317, 0.5319], ["Si", 0.0, 0.3338, 0.532], ["C", 0.1667, 0.5, 0.5186], ["C", 0.3333, 0.8333, 0.5186], ["C", 0.1667, 1.0, 0.5186], ["C", 0.3333, 0.3333, 0.5186], ["C", 0.5, 0.6667, 0.5186], ["C", 0.5, 0.1667, 0.5186], ["C", 0.6667, 0.5, 0.5186], ["C", 0.8333, 0.8333, 0.5186], ["C", 0.6667, 1.0, 0.5186], ["C", 0.8333, 0.3333, 0.5186], ["C", 0.0, 0.6667, 0.5186], ["C", 0.0, 0.1667, 0.5186], ["Si", 0.1667, 0.5, 0.4781], ["Si", 0.3333, 0.8333, 0.4781], ["Si", 0.1667, 1.0, 0.4781], ["Si", 0.3333, 0.3333, 0.4781], ["Si", 0.5, 0.6667, 0.4781], ["Si", 0.5, 0.1667, 0.4781], ["Si", 0.6667, 0.5, 0.4781], ["Si", 0.8333, 0.8333, 0.4781], ["Si", 0.6667, 1.0, 0.4781], ["Si", 0.8333, 0.3333, 0.4781], ["Si", 0.0, 0.6667, 0.4781], ["Si", 0.0, 0.1667, 0.4781], ["C", 0.1667, 0.6667, 0.4646], ["C", 0.3333, 0.0, 0.4646], ["C", 0.1667, 0.1667, 0.4646], ["C", 0.3333, 0.5, 0.4646], ["C", 0.5, 0.8333, 0.4646], ["C", 0.5, 0.3333, 0.4646], ["C", 0.6667, 0.6667, 0.4646], ["C", 0.8333, 0.0, 0.4646], ["C", 0.6667, 0.1667, 0.4646], ["C", 0.8333, 0.5, 0.4646], ["C", 0.0, 0.8333, 0.4646], ["C", 0.0, 0.3333, 0.4646], ["Si", 0.1667, 0.6667, 0.4243], ["Si", 0.3333, 0.0, 0.4243], ["Si", 0.1667, 0.1667, 0.4243], ["Si", 0.3333, 0.5, 0.4243], ["Si", 0.5, 0.8333, 0.4243], ["Si", 0.5, 0.3333, 0.4243], ["Si", 0.6667, 0.6667, 0.4243], ["Si", 0.8333, 0.0, 0.4243], ["Si", 0.6667, 0.1667, 0.4243], ["Si", 0.8333, 0.5, 0.4243], ["Si", 0.0, 0.8333, 0.4243], ["Si", 0.0, 0.3333, 0.4243], ["C", 1.0, 0.5, 0.411], ["C", 0.1667, 0.8333, 0.411], ["C", 0.0, 0.0, 0.411], ["C", 0.1667, 0.3333, 0.411], ["C", 0.3333, 0.6667, 0.411], ["C", 0.3333, 0.1667, 0.411], ["C", 0.5, 0.5, 0.411], ["C", 0.6667, 0.8333, 0.411], ["C", 0.5, 1.0, 0.411], ["C", 0.6667, 0.3333, 0.411], ["C", 0.8333, 0.6667, 0.411], ["C", 0.8333, 0.1667, 0.411], ["Si", 1.0, 0.5, 0.3705], ["Si", 0.1667, 0.8333, 0.3705], ["Si", 0.0, 0.0, 0.3705], ["Si", 0.1667, 0.3333, 0.3705], ["Si", 0.3333, 0.6667, 0.3705], ["Si", 0.3333, 0.1667, 0.3705], ["Si", 0.5, 0.5, 0.3705], ["Si", 0.6667, 0.8333, 0.3705], ["Si", 0.5, 1.0, 0.3705], ["Si", 0.6667, 0.3333, 0.3705], ["Si", 0.8333, 0.6667, 0.3705], ["Si", 0.8333, 0.1667, 0.3705], ["C", 0.1667, 0.6667, 0.357], ["C", 0.3333, 0.0, 0.357], ["C", 0.1667, 0.1667, 0.357], ["C", 0.3333, 0.5, 0.357], ["C", 0.5, 0.8333, 0.357], ["C", 0.5, 0.3333, 0.357], ["C", 0.6667, 0.6667, 0.357], ["C", 0.8333, 0.0, 0.357], ["C", 0.6667, 0.1667, 0.357], ["C", 0.8333, 0.5, 0.357], ["C", 0.0, 0.8333, 0.357], ["C", 0.0, 0.3333, 0.357], ["H", 0.1667, 0.6667, 0.3341], ["H", 0.3333, 0.0, 0.3341], ["H", 0.1667, 0.1667, 0.3341], ["H", 0.3333, 0.5, 0.3341], ["H", 0.5, 0.8333, 0.3341], ["H", 0.5, 0.3333, 0.3341], ["H", 0.6667, 0.6667, 0.3341], ["H", 0.8333, 0.0, 0.3341], ["H", 0.6667, 0.1667, 0.3341], ["H", 0.8333, 0.5, 0.3341], ["H", 0.0, 0.8333, 0.3341], ["H", 0.0, 0.3333, 0.3341], ["Si", 0.0052, 0.4992, 0.0004], ["Si", 0.1609, 0.8317, 0.0016], ["Si", 0.9995, 0.9988, 0.999], ["Si", 0.1713, 0.337, 0.9991], ["Si", 0.3316, 0.674, 0.9975], ["Si", 0.3305, 0.1643, 0.9993], ["Si", 0.499, 0.5003, 0.9967], ["Si", 0.6664, 0.8345, 0.0075], ["Si", 0.4989, 0.0028, 0.9993], ["Si", 0.6658, 0.3317, 0.0009], ["Si", 0.8356, 0.6685, 0.9999], ["Si", 0.8357, 0.1695, 0.9994], ["C", 0.1661, 0.6674, 0.014], ["C", 0.3323, 0.9992, 0.0135], ["C", 0.166, 0.167, 0.0127], ["C", 0.3362, 0.5057, 0.012], ["C", 0.5001, 0.8367, 0.0132], ["C", 0.4993, 0.3339, 0.0126], ["C", 0.6663, 0.6661, 0.0127], ["C", 0.834, 0.002, 0.0133], ["C", 0.6671, 0.1663, 0.0131], ["C", 0.8346, 0.4998, 0.0129], ["C", 0.9968, 0.8338, 0.0143], ["C", 0.0022, 0.3323, 0.0135], ["Si", 0.1665, 0.6659, 0.0537], ["Si", 0.3334, 0.0004, 0.0536], ["Si", 0.1668, 0.1667, 0.0532], ["Si", 0.3337, 0.5009, 0.0527], ["Si", 0.4991, 0.8337, 0.0543], ["Si", 0.4991, 0.3333, 0.0532], ["Si", 0.6662, 0.6656, 0.0542], ["Si", 0.8342, 0.0011, 0.0544], ["Si", 0.6665, 0.1666, 0.0536], ["Si", 0.8341, 0.5001, 0.0535], ["Si", 0.9995, 0.8334, 0.054], ["Si", 0.0006, 0.3333, 0.0536], ["C", 0.1667, 0.5, 0.0672], ["C", 0.3333, 0.8333, 0.0672], ["C", 0.1667, 1.0, 0.0672], ["C", 0.3333, 0.3333, 0.0672], ["C", 0.5, 0.6667, 0.0672], ["C", 0.5, 0.1667, 0.0672], ["C", 0.6667, 0.5, 0.0672], ["C", 0.8333, 0.8333, 0.0672], ["C", 0.6667, 1.0, 0.0672], ["C", 0.8333, 0.3333, 0.0672], ["C", 0.0, 0.6667, 0.0672], ["C", 0.0, 0.1667, 0.0672], ["Si", 0.1667, 0.5, 0.1076], ["Si", 0.3333, 0.8333, 0.1076], ["Si", 0.1667, 1.0, 0.1076], ["Si", 0.3333, 0.3333, 0.1076], ["Si", 0.5, 0.6667, 0.1076], ["Si", 0.5, 0.1667, 0.1076], ["Si", 0.6667, 0.5, 0.1076], ["Si", 0.8333, 0.8333, 0.1076], ["Si", 0.6667, 1.0, 0.1076], ["Si", 0.8333, 0.3333, 0.1076], ["Si", 0.0, 0.6667, 0.1076], ["Si", 0.0, 0.1667, 0.1076], ["C", 0.1667, 0.6667, 0.1211], ["C", 0.3333, 0.0, 0.1211], ["C", 0.1667, 0.1667, 0.1211], ["C", 0.3333, 0.5, 0.1211], ["C", 0.5, 0.8333, 0.1211], ["C", 0.5, 0.3333, 0.1211], ["C", 0.6667, 0.6667, 0.1211], ["C", 0.8333, 0.0, 0.1211], ["C", 0.6667, 0.1667, 0.1211], ["C", 0.8333, 0.5, 0.1211], ["C", 0.0, 0.8333, 0.1211], ["C", 0.0, 0.3333, 0.1211], ["Si", 0.1667, 0.6667, 0.1615], ["Si", 0.3333, 0.0, 0.1615], ["Si", 0.1667, 0.1667, 0.1615], ["Si", 0.3333, 0.5, 0.1615], ["Si", 0.5, 0.8333, 0.1615], ["Si", 0.5, 0.3333, 0.1615], ["Si", 0.6667, 0.6667, 0.1615], ["Si", 0.8333, 0.0, 0.1615], ["Si", 0.6667, 0.1667, 0.1615], ["Si", 0.8333, 0.5, 0.1615], ["Si", 0.0, 0.8333, 0.1615], ["Si", 0.0, 0.3333, 0.1615], ["C", 1.0, 0.5, 0.1748], ["C", 0.1667, 0.8333, 0.1748], ["C", 0.0, 0.0, 0.1748], ["C", 0.1667, 0.3333, 0.1748], ["C", 0.3333, 0.6667, 0.1748], ["C", 0.3333, 0.1667, 0.1748], ["C", 0.5, 0.5, 0.1748], ["C", 0.6667, 0.8333, 0.1748], ["C", 0.5, 1.0, 0.1748], ["C", 0.6667, 0.3333, 0.1748], ["C", 0.8333, 0.6667, 0.1748], ["C", 0.8333, 0.1667, 0.1748], ["Si", 1.0, 0.5, 0.2153], ["Si", 0.1667, 0.8333, 0.2153], ["Si", 0.0, 0.0, 0.2153], ["Si", 0.1667, 0.3333, 0.2153], ["Si", 0.3333, 0.6667, 0.2153], ["Si", 0.3333, 0.1667, 0.2153], ["Si", 0.5, 0.5, 0.2153], ["Si", 0.6667, 0.8333, 0.2153], ["Si", 0.5, 1.0, 0.2153], ["Si", 0.6667, 0.3333, 0.2153], ["Si", 0.8333, 0.6667, 0.2153], ["Si", 0.8333, 0.1667, 0.2153], ["C", 0.1667, 0.6667, 0.2288], ["C", 0.3333, 0.0, 0.2288], ["C", 0.1667, 0.1667, 0.2288], ["C", 0.3333, 0.5, 0.2288], ["C", 0.5, 0.8333, 0.2288], ["C", 0.5, 0.3333, 0.2288], ["C", 0.6667, 0.6667, 0.2288], ["C", 0.8333, 0.0, 0.2288], ["C", 0.6667, 0.1667, 0.2288], ["C", 0.8333, 0.5, 0.2288], ["C", 0.0, 0.8333, 0.2288], ["C", 0.0, 0.3333, 0.2288], ["H", 0.1667, 0.6667, 0.2516], ["H", 0.3333, 0.0, 0.2516], ["H", 0.1667, 0.1667, 0.2516], ["H", 0.3333, 0.5, 0.2516], ["H", 0.5, 0.8333, 0.2516], ["H", 0.5, 0.3333, 0.2516], ["H", 0.6667, 0.6667, 0.2516], ["H", 0.8333, 0.0, 0.2516], ["H", 0.6667, 0.1667, 0.2516], ["H", 0.8333, 0.5, 0.2516], ["H", 0.0, 0.8333, 0.2516], ["H", 0.0, 0.3333, 0.2516], ["O", 0.7292, 0.4363, 0.7453], ["Sc", 0.8123, 0.3451, 0.7726], ["Sc", 0.6519, 0.1492, 0.6398], ["O", 0.0005, 0.1584, 0.9105], ["Sc", 0.0047, 0.4448, 0.7052], ["Sm", 0.0241, 0.9186, 0.6971], ["O", 0.6668, 0.3249, 0.965], ["O", 0.5079, 0.7533, 0.6723], ["O", 0.0291, 0.3015, 0.6785], ["O", 0.7102, 0.137, 0.8782], ["Sm", 0.1377, 0.2843, 0.8079], ["O", 0.6686, 0.5569, 0.669], ["O", 0.8126, 0.4594, 0.8526], ["N", 0.1771, 0.9102, 0.9051], ["N", 0.0253, 0.9849, 0.6208], ["N", 0.0504, 0.0873, 0.7268], ["Sc", 0.6894, 0.8078, 0.8747], ["N", 0.8238, 0.0037, 0.8461], ["Sc", 0.3431, 0.0624, 0.8823], ["O", 0.0374, 0.4041, 0.7883], ["Sc", 0.6575, 0.4951, 0.7091], ["O", 0.2342, 0.894, 0.6776], ["O", 0.6296, 0.8566, 0.7975], ["Sc", 0.026, 0.9846, 0.9243], ["Sc", 0.6825, 0.2509, 0.7088], ["Sm", 0.6061, 0.9997, 0.8334], ["N", 0.3765, 0.0442, 0.8381], ["Sc", 0.2123, 0.5541, 0.761], ["Sc", 0.6485, 0.707, 0.6462], ["O", 0.5065, 0.5241, 0.6208], ["N", 0.9783, 0.0732, 0.7855], ["Sc", 0.922, 0.1789, 0.8721], ["O", 0.0636, 0.5891, 0.7391], ["O", 0.3105, 0.6456, 0.6219], ["Sc", 0.8424, 0.894, 0.8116], ["O", 0.6477, 0.214, 0.7981], ["Sc", 0.2938, 0.8647, 0.9425], ["O", 0.5149, 0.4209, 0.8222], ["Sc", 0.8433, 0.4911, 0.9451], ["O", 0.167, 0.12, 0.6714], ["Sc", 0.5381, 0.6516, 0.8192], ["N", 0.7557, 0.7091, 0.8452], ["O", 0.1443, 0.8303, 0.9673], ["Sm", 0.9244, 0.6974, 0.8796], ["Sc", 0.1976, 0.8566, 0.8246], ["N", 0.122, 0.6767, 0.8476], ["Sc", 0.2216, 0.7711, 0.716], ["O", 0.481, 0.981, 0.6222], ["Sc", 0.5671, 0.7564, 0.7585], ["Sm", 0.4514, 0.3437, 0.6533], ["O", 0.4947, 0.005, 0.9639], ["Sc", 0.3995, 0.4131, 0.7575], ["O", 0.7235, 0.6789, 0.7864], ["O", 0.8236, 0.1711, 0.6194], ["O", 0.0593, 0.8605, 0.7962], ["O", 0.8518, 0.3385, 0.9177], ["Sc", 0.7288, 0.5383, 0.8219], ["O", 0.9842, 0.9906, 0.965], ["N", 0.3366, 0.7078, 0.9619], ["O", 0.8424, 0.2549, 0.7353], ["Sc", 0.0308, 0.3298, 0.9364], ["Sc", 0.3642, 0.5632, 0.9398], ["O", 0.8283, 0.6583, 0.965], ["Sc", 0.7086, 0.338, 0.8871], ["O", 0.1035, 0.8581, 0.7361], ["N", 0.3145, 0.2176, 0.7791], ["O", 0.8092, 0.89, 0.6757], ["O", 0.8208, 0.6681, 0.6217], ["Sc", 0.3742, 0.597, 0.703], ["N", 0.2364, 0.4205, 0.7338], ["Sc", 0.6923, 0.6636, 0.9315], ["O", 0.1479, 0.3135, 0.6205], ["Sc", 0.1321, 0.0346, 0.765], ["O", 0.5481, 0.5849, 0.7299], ["N", 0.5112, 0.1897, 0.9085], ["N", 0.4897, 0.7521, 0.8498], ["O", 0.0073, 0.4884, 0.9655], ["Sc", 0.1715, 0.2664, 0.7008], ["Sc", 0.4612, 0.2189, 0.8085], ["Sm", 0.9448, 0.0972, 0.6465], ["O", 0.1828, 0.8223, 0.6205], ["O", 0.3225, 0.4349, 0.6739], ["Sc", 0.8256, 0.5086, 0.6457], ["O", 0.3339, 0.1619, 0.9645], ["Sc", 0.194, 0.9976, 0.6404], ["O", 0.1826, 0.3521, 0.9643], ["Sm", 0.2621, 0.5931, 0.8708], ["O", 0.7184, 0.9172, 0.7354], ["N", 0.3824, 0.7447, 0.7367], ["Sm", 0.9139, 0.6791, 0.7632], ["Sc", 0.1667, 0.4666, 0.6483], ["O", 0.6547, 0.0902, 0.681], ["O", 0.6871, 0.8629, 0.6196], ["N", 0.5091, 0.5043, 0.9601], ["Sc", 0.896, 0.0996, 0.7486], ["O", 0.5284, 0.6798, 0.9106], ["N", 0.6578, 0.3319, 0.6256], ["Sc", 0.316, 0.793, 0.6509], ["O", 0.1914, 0.4903, 0.9135], ["O", 0.3432, 0.1685, 0.6195], ["Sc", 0.9881, 0.4787, 0.8299], ["O", 0.5144, 0.295, 0.7], ["Sm", 0.6724, 0.1094, 0.9295], ["Sc", 0.6569, 0.9137, 0.6952], ["O", 0.9971, 0.4949, 0.6232], ["N", 0.8222, 0.4293, 0.6876], ["O", 0.884, 0.5271, 0.7971], ["N", 0.1968, 0.618, 0.6827], ["O", 0.3813, 0.552, 0.7852], ["N", 0.738, 0.5183, 0.9109], ["Sc", 0.4944, 0.3097, 0.9423], ["N", 0.0817, 0.3667, 0.8493], ["O", 0.8402, 0.1704, 0.9645], ["N", 0.8445, 0.8296, 0.9058]]}, "definitions": "The barrier for holes is the channel's valence edge less the insulator's, and that for electrons is the insulator's conduction edge less the channel's. By our own rule, the glass's valence edge passes over one filled level for every 20 anions, which in oxides usually puts it 0.2 to 0.7 eV under the highest, and with nitrogen can put it further. Its conduction edge passes over up to as many empty levels that are spread over fewer than ten atoms.", "run_times": ["r²SCAN and HSE06 on the channel's crystal in our DFT code (8 atoms): 8 s on 16 vCPUs (Intel Xeon).", "melt, quench and vibrations of the glass with PET-MAD, 6 runs (106 atoms): 2,243 to 2,583 s each on 4 vCPUs (AMD EPYC).", "r²SCAN relaxation of the glass in our DFT code, 6 runs (106 atoms): 162 to 880 s each on 16 vCPUs (AMD EPYC, Intel Xeon).", "levels of the glass in our DFT code, once with HSE06 and twice with dielectric-dependent PBE0, 6 runs (106 atoms): 302 to 674 s each on 16 vCPUs (AMD EPYC, Intel Xeon).", "melt and quench of the insulator on the channel with PET-MAD, 10 runs (282 atoms): 1,189 to 2,084 s each on 16 vCPUs (AMD EPYC).", "r²SCAN relaxation of the stack in our DFT code, 10 runs (378 atoms): 289 to 754 s each on 16 vCPUs (AMD EPYC, Intel Xeon)."]}